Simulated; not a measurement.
{"formula": "LaYO2(CN2)", "space_group": "P3m1", "property": "dielectric response", "method": {"name": "r²SCAN perturbation theory, at 0 K", "program": "dft", "known_error": "In our tests against measurements, in r²SCAN, electronic permittivities of main-group and closed-shell compounds were typically 4% too high (65 crystals), and static ones under 20 were 4% off (85, mostly measured at room temperature)."}, "notes": ["The indices and the reflectance, at normal incidence, hold well below the gap and above the vibrations, and the polarisability is by Clausius and Mossotti's relation. A single permittivity is a mean over directions, and the single index and the reflectance follow from the mean electronic permittivity. The principal indices are listed lowest first, and the birefringence is their spread.", "Tensors have x along a and y in the plane of a and b, and a Born tensor is that of the atom at its site's listed position, with a row for each direction of the field. An element's sites are numbered in the structure's order.", "The listed frequencies are harmonic, at Γ and transverse, with each degenerate set given once. Stability away from Γ wasn't calculated.", "The static permittivity is for a cell that keeps its shape, so it leaves out any part from a piezoelectric strain.", "The remaining notes are on the crystal's structure and ground state.", "The gap in r²SCAN is typically 20 to 30% too narrow, by our tests."], "structure": {"cell": {"a": 3.858, "c": 8.302}, "sites": [["La", "1a", 0, 0, 0], ["Y", "1b", "1/3", "2/3", 0.3595], ["C", "1c", "2/3", "1/3", 0.6724], ["O", "1a", 0, 0, 0.2935], ["O", "1b", "1/3", "2/3", 0.0881], ["N", "1c", "2/3", "1/3", 0.5246], ["N", "1c", "2/3", "1/3", 0.8205]], "relaxed_in": "r²SCAN", "starting_structure": "a calculated one from the Open Quantum Materials Database"}, "values": {"static_permittivity": 12.4, "electronic_permittivity": 3.9, "ionic_permittivity": 8.48, "refractive_index": 1.98, "principal_refractive_indices": [1.875, 1.875, 2.163], "birefringence": 0.289, "reflectance_below_the_gap": 0.107, "electronic_polarisability_Å3_per_formula_unit": 12.6, "static_permittivity_tensor": [[12.0, 0, 0], [0, 12.0, 0], [0, 0, 13.2]], "electronic_permittivity_tensor": [[3.51, 0, 0], [0, 3.51, 0], [0, 0, 4.68]], "born_charges_e": [{"site": "La", "mean": 4.12, "tensor": [[4.12, 0, 0], [0, 4.12, 0], [0, 0, 4.13]]}, {"site": "Y", "mean": 3.84, "tensor": [[3.74, 0, 0], [0, 3.74, 0], [0, 0, 4.04]]}, {"site": "C", "mean": 1.6, "tensor": [[-0.21, 0, 0], [0, -0.21, 0], [0, 0, 5.21]]}, {"site": "O1", "mean": -2.59, "tensor": [[-2.47, 0, 0], [0, -2.47, 0], [0, 0, -2.81]]}, {"site": "O2", "mean": -2.74, "tensor": [[-2.78, 0, 0], [0, -2.78, 0], [0, 0, -2.65]]}, {"site": "N1", "mean": -2.06, "tensor": [[-1.16, 0, 0], [0, -1.16, 0], [0, 0, -3.86]]}, {"site": "N2", "mean": -2.18, "tensor": [[-1.25, 0, 0], [0, -1.25, 0], [0, 0, -4.06]]}], "infrared_active_frequencies_cm-1": [104, 183, 211, 217, 249, 360, 420, 426, 451, 651, 1316, 2110], "permittivity_that_each_adds": [0.01, 2.97, 0.48, 0.74, 1.15, 2.12, 0.04, 0.42, 0.38, 0.03, 0.0, 0.14], "other_optical_frequencies_cm-1": [], "highest_polar_longitudinal_frequency_cm-1": 2206}, "ground_state": {"method": "r²SCAN", "program": "dft", "energy_above_hull_meV_per_atom": 31, "magnetic_order": "none"}, "notes_on_the_results": {"notes": ["Of the 8.48 that the ions add to the mean permittivity, 2.97 comes from the vibration at 183 cm⁻¹ (kinetic energy 60% N, 20% C and 18% Y), 2.12 from that at 360 cm⁻¹ (88% O) and 1.15 from that at 249 cm⁻¹ (44% Y, 39% N and 15% C). The polar vibrations' mean frequency, weighted by what each adds and taken over inverse squares, is 234 cm⁻¹.", "The lowest optical vibration's kinetic energy is 46% Y, 38% La and 12% N, and the highest one's 70% C and 29% N."]}, "run_times": {"this_property": ["r²SCAN DFPT Γ-point phonons, permittivity and Born charges with their ground state (7 atoms, 108 k-points, further k-points of its own for the field's response): 12 s on 16 vCPUs (AMD EPYC)."]}}